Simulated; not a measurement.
{"title": "On bare CoO(100), one Co atom takes 1 Me₂amd", "sort": "removal by an acid", "process": "A model of a step in thermal atomic layer etching. Materials and reagents are varied systematically, so this pair needn't be a known or workable etch.", "surface": "bare CoO(100). The reacting atom is one of the top Co atoms, chosen for its low coordination. It starts with 5 O as neighbours.", "notation": "Each energy is that of its equation's right side less the left, so it's negative where energy is released. What isn't in square brackets is a gas. Me₂amd is N,N'-dimethylacetamidinate.", "series": [{"series": "On oxides, a metal atom takes 1 Me₂amd", "what_changes": "the surface", "here": "bare CoO(100)"}, {"series": "On the (100) face of a rock-salt oxide, a metal atom takes 1 Me₂amd", "what_changes": "the compound", "here": "CoO"}, {"series": "On bare CoO(100), one Co atom takes 1 of an anionic ligand", "what_changes": "the ligand", "here": "Me₂amd"}, {"series": "On bare CoO(100), one Co atom takes one Me₂amd after another", "what_changes": "their number", "here": 1}], "method": {"slab": "The slab was cut from the crystal, at r²SCAN+rVV10's lattice, as a stoichiometric and nonpolar one whose ending the learned potential PET-MAD chose. Both its sides were relaxed in r²SCAN+rVV10 before its lowest atoms were held. Its ions start in high spin, in an antiferromagnetic order. The searches for lower electronic states keep that order, and no Hubbard U is used. For this record DFT relaxed all but the 32 held atoms of the slab's 128 (Co₆₄O₆₄), in a periodic cell of 11.94 by 12.27 Å at 76° (1.42 nm²) that is 25 Å high.", "dft": "Plane-wave PAW DFT in our DFT code, with a cutoff of 570 eV (around which the plane waves fade out), the Γ point alone, Gaussian smearing of 0.02 eV and a dipole correction. Each gas is one molecule in a box, at the same cutoff. Structures were converged on r²SCAN+rVV10's own forces, to 0.03 eV/Å unless a doubt says otherwise, by our optimiser, in which a learned potential only chooses the next point. Each energy is then a single point with a search for lower electronic states, magnetic ones included. The values in HSE06-D3(BJ), rev-vdW-DF2 and RPBE are such single points on r²SCAN+rVV10's structures, and not those methods' own minima or saddles. RPBE has no dispersion term, so can put a state that dispersion binds, as it does a large adsorbed molecule, far too high.", "search": "Each changed surface was searched with the potential PET-MAD-S 1.6, learned from r²SCAN without spin, with D3(BJ) added, in 576 relaxations from random starts, short hot dynamics, ligands placed anew, hops of anions and hops of protons. That potential was shown Mg in place of Co, and Zn for the reacting atom, and in a second search Co itself there, for low spin. The lowest forms were then annealed and ranked again by a second learned potential, for further starts. Only forms in which every ligand is whole and bonded to the reacting atom, and no other metal atom has moved by over 1.6 Å, were counted. Those counts include a deeper search, from new starts and with more moves of anions, for the surface with 1 Me₂amd on its Co atom and 1 H on its O atoms. Molecules' shapes and spins were searched with the learned potential OrbMol-v2. DFT relaxed the lowest one or few of each, and its own lowest is given. A lower form may exist."}, "known_errors": ["This sort missed our check against whether acetylacetone etches oxide powders continuously, a little or not at all, which tests only an order. Over 9 cases, the energy of an atom's whole removal from one flat face in r²SCAN+rVV10 put 7 of 20 like pairs (35%) in the measured order, where the mark was 75% and chance gives 50%. So these energies alone don't tell which oxides an acid etches. No other acid was tested. Split afterwards, 4 of 6 pairs of one valence were right, but only 3 of the other 14. The likely reason is that these energies lack the entropy of the gas that is used up, and so favour a metal that takes more ligands.", "A search with twice the effort and another seed led DFT to a form of one of the changed surfaces over 0.1 eV lower in 11 of 46 repeated cases (by up to 1.33 eV). Those repeats were made without any deeper search. On halides, slabs with 1.5 to 2.1 times the atoms changed 12 cases' energies by 0.076 eV on average (2.1% of their mean size), and by at most 0.22. VASP, on the same structures and where it found the same total moments, changed 26 cases' energies by 0.035 eV on average (1.3% of their mean size), and by at most 0.18. A finer k-mesh changed 24 cases' energies by 0.007 eV on average (0.2% of their mean size), and by at most 0.08.", "With two or more ligands on the atom, one search alone can miss a far lower form. ", "Molecules and crystals passed our check of the changes between like cases, against measured or tabulated enthalpies, which include the vibrations that these energies lack. r²SCAN+rVV10's mean errors, with their shares of the enthalpies' mean size, were 0.17 eV (5%) for 19 sublimations of halides, 0.10 eV (9%) for 13 gaseous dimers and adducts, 0.31 eV (33%) for 9 gas reactions that each exchange two to four F for Cl (half of it from InF₃ alone) and 0.33 eV (35%) for 4 reactions that form gaseous acetylacetonates. In the first two groups its values mostly lie above the enthalpies. On r²SCAN+rVV10's structures the four shares were 4, 8, 50 and 52% in HSE06-D3(BJ); 11, 10, 39 and 46% in rev-vdW-DF2; 43, 42, 41 and 53% in RPBE; 4, 5, 35 and 24% in ωB97M-V.", "Energies are electronic ones, extrapolated to no smearing, with no zero-point, thermal or entropy terms and no spin–orbit coupling. They hold for this slab and coverage, and the slab's size wasn't varied for this case.", "These are differences between minima. No barrier was calculated, nor any decomposition of the ligands, and each gas is the one written molecule, though some would condense or form larger ones."], "values": [{"quantity": "energy to take up the last ligand from its acid", "definition": "[the starting surface] + H(Me₂amd) → [the surface with 1 Me₂amd on its Co atom and 1 H on its O atoms]", "eV": {"r²SCAN+rVV10": -1.41, "HSE06-D3(BJ)": -1.26, "rev-vdW-DF2": -1.43, "RPBE": 0.04}, "agreement": "The 3 methods with dispersion agree on the sign, and span 0.17 eV, or 12% of r²SCAN+rVV10's value. RPBE, without dispersion, has the opposite sign to r²SCAN+rVV10."}], "notes": ["In the search for the surface with 1 Me₂amd on its Co atom and 1 H on its O atoms, the learned potential met a form 0.17 eV below its own lowest, in which a proton went back to a ligand or to a metal atom, and which DFT didn't calculate. That form was passed over, so the state may be metastable.", "In rev-vdW-DF2 a slab has next to no gap where r²SCAN+rVV10 gives it one, so those values are less sure.", "HSE06-D3(BJ)'s values are less sure, since the program warned of the starting surface and the surface with 1 Me₂amd on its Co atom and 1 H on its O atoms (dispersion reference change).", "D3's coefficients for Co switch near these structures, by a step of about 0.08 eV for each such atom, so HSE06-D3(BJ)'s values, and any that build on them, are less sure."], "states": {"about": "All of these are r²SCAN+rVV10's, unless a key names another method. An atom's number is its place in the cell, and a bonded neighbour is any atom within about 1.3 times the sum of the covalent radii. Atoms' moments are Hirshfeld's. A slab's gap and edges are those of the whole thin slab at its k-points, surface states and underside included, so they aren't the material's own. The dipole is the whole cell's, and is positive where its positive end is on top. Numbers differ from state to state. Positions are those of the reacting atom, its ligands and their bonded neighbours, or of the atoms around a vacancy, with the vacuum along +z.", "each": [{"state": "the starting surface", "formula": "Co₆₄O₆₄", "bonded_neighbours_Å": {"Co55": "O103 2.09, O106 2.09, O81 2.10, O108 2.12, O105 2.12"}, "bonds_that_tie_it_to_the_surface_Å": {"Co55": [2.09, 2.09, 2.1, 2.12, 2.12]}, "bader_charges_e": {"Co55": 1.3}, "moments_muB": {"cell": 0.0, "Co55": 2.58, "sizes on the other Co": "2.53 to 2.58"}, "gap_eV": {"r²SCAN+rVV10": 1.05, "HSE06-D3(BJ)": 3.11}, "band_edges_from_the_vacuum_eV": {"r²SCAN+rVV10": {"highest_filled": -4.02, "lowest_empty": -2.96}, "HSE06-D3(BJ)": {"highest_filled": -5.07, "lowest_empty": -1.96}}, "dipole_e_Å": -0.01, "positions_Å": "Co55 2.99 6.04 12.30; O81 2.99 5.98 10.21; O103 1.49 7.51 12.33; O105 1.49 4.53 12.33; O106 4.48 7.51 12.33; O108 4.48 4.53 12.33"}, {"state": "the surface with 1 Me₂amd on its Co atom and 1 H on its O atoms", "formula": "Co₆₄C₄H₁₀N₂O₆₄", "other_starts_relaxed_by_dft_lie_higher_by_eV": [0.0, 0.01, 0.01, 0.01, 0.17, 0.23], "bonded_neighbours_Å": {"Co55": "N133 1.99, O105 2.11, O81 2.12, O103 2.13", "H144": "O108 0.98"}, "bonds_that_tie_it_to_the_surface_Å": {"Co55": [2.11, 2.12, 2.13]}, "ligands'_bonds_to_metal_atoms_Å": ["Me₂amd: N129–Co62 2.06, N133–Co55 1.99"], "rise_from_its_starting_place_Å": 0.14, "bader_charges_e": {"Co55": 1.29, "N129": -1.27, "N133": -1.26, "sum over the ligands": -0.59}, "moments_muB": {"cell": 0.0, "Co55": 2.54, "sizes on the other Co": "2.53 to 2.58"}, "gap_eV": {"r²SCAN+rVV10": 1.04, "HSE06-D3(BJ)": 3.12}, "band_edges_from_the_vacuum_eV": {"r²SCAN+rVV10": {"highest_filled": -3.54, "lowest_empty": -2.49}, "HSE06-D3(BJ)": {"highest_filled": -4.7, "lowest_empty": -1.58}}, "dipole_e_Å": 0.35, "positions_Å": "Co55 2.86 6.02 12.44; Co62 2.87 2.96 12.46; O81 3.03 5.98 10.33; O103 1.44 7.58 12.28; O105 1.39 4.53 12.23; O108 4.84 4.51 12.56; N129 3.04 3.50 14.43; C130 3.10 2.28 15.23; C131 2.75 4.65 15.05; C132 2.32 4.62 16.50; N133 2.85 5.81 14.42; C134 2.68 7.04 15.17; H135 3.64 1.53 14.65; H136 3.63 2.41 16.18; H137 2.10 1.87 15.45; H138 1.81 3.69 16.74; H139 3.18 4.71 17.17; H140 1.65 5.45 16.72; H141 1.62 7.30 15.33; H142 3.18 7.02 16.14; H143 3.12 7.85 14.60; H144 4.41 4.37 13.43"}, {"state": "H(Me₂amd)", "formula": "C₄H₁₀N₂", "other_starts_relaxed_by_dft_lie_higher_by_eV": [0.05], "bonded_neighbours_Å": {"H1": "N2 1.00"}, "bader_charges_e": {"H1": 0.39, "N6": -1.24}}]}, "run_times": ["r²SCAN+rVV10 relaxation in our DFT code, with the learned potential PET-MAD choosing the steps, 8 runs (128 to 144 atoms): 1,036 to 10,236 s each on 16 vCPUs (AMD EPYC, Intel Xeon).", "r²SCAN+rVV10 single point in our DFT code, with a search for lower electronic states, 8 runs (128 to 144 atoms): 737 to 4,362 s each on 16 vCPUs (AMD EPYC, Intel Xeon, Intel Xeon 6975P-C).", "search for low forms with the learned potential PET-MAD and D3(BJ), 5 runs (129 to 144 atoms): 1,459 to 2,428 s each on 16 vCPUs (AMD EPYC, Intel Xeon).", "search for low forms with the learned potential PET-MAD and D3(BJ) (128 atoms): 2,340 s on 32 vCPUs (AMD EPYC).", "rev-vdW-DF2 single point in our DFT code, with a search for lower electronic states, 2 runs (128 to 144 atoms): 273 to 398 s each on 16 vCPUs (AMD EPYC).", "RPBE single point in our DFT code, with a search for lower electronic states, 2 runs (128 to 144 atoms): 467 to 866 s each on 16 vCPUs (AMD EPYC).", "HSE06-D3(BJ) single point in our DFT code, with a search for lower electronic states (128 atoms): 78 s on one H200.", "anneals by molecular dynamics, and relaxations with a learned potential, and not DFT (144 atoms): 119 s on one shared H100.", "HSE06-D3(BJ) single point in our DFT code, with a search for lower electronic states (144 atoms): 129 s on one H100.", "search for a molecule's low forms with the learned potential OrbMol-v2 (16 atoms): 80 s on 8 vCPUs (AMD EPYC).", "r²SCAN+rVV10 relaxation of a molecule in our DFT code, with the learned potential OrbMol-v2 choosing the steps, 2 runs (16 atoms): 28 to 30 s each on 16 vCPUs (AMD EPYC).", "r²SCAN+rVV10 single point of a molecule in our DFT code, with a search for lower electronic states, 2 runs (16 atoms): 45 to 47 s each on 8 vCPUs (AMD EPYC).", "rev-vdW-DF2 single point of a molecule in our DFT code, with a search for lower electronic states (16 atoms): 47 s on 8 vCPUs (AMD EPYC).", "RPBE single point of a molecule in our DFT code, with a search for lower electronic states (16 atoms): 29 s on 8 vCPUs (AMD EPYC).", "HSE06-D3(BJ) single point of a molecule in our DFT code, with a search for lower electronic states (16 atoms): 27 s on 16 vCPUs (AMD EPYC).", "ωB97M-V single point of a molecule in our DFT code, with a search for lower electronic states (16 atoms): 129 s on 16 vCPUs (AMD EPYC)."]}